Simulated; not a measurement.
{"formula": "Fr2PuI6", "space_group": "Fm-3m", "property": "magnetic ground state among collinear orders", "method": {"name": "r²SCAN+rVV10", "program": "dft", "known_error": "On compounds of Ce, Yb and the actinides in our tests, it told rightly whether a magnet has a net moment or is an antiferromagnet in 29 of 41, and gave moments to 30 of 43 that have no magnetic order."}, "notes": ["The moments are spins alone, and a site's is that within a sphere whose radius is about 0.4 of its atom's shortest bond.", "The values with spin–orbit coupling rest on a further run, with no atom moved and the spins started along c. All the others leave it out. A small change in an actinide's spin doesn't show that the coupling matters little.", "Nearly all the compounds of Fr from which the hull is built are copies of like elements' compounds, so a missing competing phase is likelier than usual.", "A partly filled 5f shell has several states in r²SCAN, and a calculation can end in one that is up to 0.1 eV per atom above the lowest, with another gap and another ranking of the magnetic orders.", "The moments on plutonium are the spins alone, without the orbital moment, which opposes the spin and is usually as large or larger. The real moments on plutonium, and their order, may be quite different, or they may vanish. With five 5f electrons plutonium's real moment is about 1 μB at most, and with six it is zero, so a larger spin here doesn't mean a larger real moment.", "The fillings of the 5f orbitals in these states weren't compared, so some of the difference between them may not be a coupling of the spins.", "r²SCAN puts the filled 5f levels of plutonium too high and the empty ones too low, so the real gap may be much wider than r²SCAN's, as it was by 1.5 to 2 eV in our tests of three dioxides."], "caution": "Some of these results are doubtful; see the notes after them.", "structure": {"cell": {"a": 11.83}, "sites": [["Fr", "8c", 0.25, 0.25, 0.25], ["Pu", "4a", 0, 0, 0], ["I", "24e", 0.2524, 0, 0]], "relaxed_in": "r²SCAN+rVV10", "starting_structure": "a guess, made by putting other elements into another crystal's structure, with its cell estimated from like compounds, by learned potentials and a fit to DFT's volumes"}, "values": {"magnetic_order": "antiferromagnetic", "kind_of_order_is_decided_in_this_method": true, "net_moment_μB_per_formula_unit": 0.0, "site_moments_μB": {"Pu": [4.5, -4.5], "I": [0.08, -0.08]}, "with_spin_orbit": {"sizes_of_spin_moments_μB": {"Pu": 4.1}}, "without_it_on_the_same_k_points": {"sizes_of_spin_moments_μB": {"Pu": 4.5}}, "list_of_orders": [{"order": "the ground state's order (spins opposed in half of the Pu–Pu pairs at 8.37 Å)", "energy_meV_per_magnetic_atom": -42}, {"order": "spins opposed in 2/3 of the Pu–Pu pairs at 8.37 Å", "energy_meV_per_magnetic_atom": -14.6}, {"order": "parallel spins", "energy_meV_per_magnetic_atom": 0}]}, "ground_state": {"method": "r²SCAN+rVV10", "program": "dft", "energy_above_hull_meV_per_atom": 0}, "notes_on_the_results": {"notes": ["By their coarse meshes of k-points, the list's energies can be several meV off.", "Spins are opposed in half of the Pu–Pu pairs at 8.36 Å and in all at 11.83 Å. The spins form alternating (111) layers, 6.8 Å apart. With its spins parallel, the net moment is 4.00 μB per formula unit, which counts the spin outside the spheres too.", "This is the lowest state found from three collinear starts. The list's distances and energies, per Pu, are from rougher runs with fewer k-points, on the structure relaxed from parallel spins. With the two compared states relaxed and with the full k-points, this state lies 45 meV per Pu below parallel spins.", "In its magnetic order, a distortion strains the crystal by up to 0.7%, which is averaged out in the structure that is given.", "The ground state's band edges weren't searched for again with spin–orbit coupling, so its gap with that may be too wide."]}}